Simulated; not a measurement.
{"formula": "Cs3PaCl7", "space_group": "Cm", "property": "relaxed structure and formation energy", "method": {"name": "r²SCAN+rVV10", "program": "dft", "known_error": "On compounds of Pa to Cm in our tests, with or without rVV10, it missed over 50 measured formation enthalpies by 0.07 to 0.08 eV per atom and 147 volumes by 2.2% on average. Its competing phases and elements may have used any of our builds. Put on one zero, their energies agreed within 0.13 meV per atom in nine of ten, but about one magnetic run in fifty ended in another state."}, "notes": ["The values with spin–orbit coupling rest on a further run, with no atom moved and the spins started along c. All the others leave it out. With Pa to Cm we haven't tested the coupling's effect on the formation energy against measurement, and it can differ much between functionals and between programs.", "The hull is built from a list of measured and predicted phases of these elements, in the same method. Most of those were relaxed by a learned potential and then loosely by DFT, which in a few left the potential's cell as it was.", "In our tests the cohesive energies of Th to Cm missed by up to 1 eV per atom.", "A label such as Cs1 counts that element's sites, in the structure's order.", "The formation energy is relative to bcc Cs, tetragonal Pa and Cl₂ molecules.", "Our list of phases has no other structure of this formula, so none was compared.", "Few compounds of Pa have been made, so a missing competing phase is likelier than usual.", "A partly filled 5f shell has several states in r²SCAN, and a calculation can end in one that is up to 0.1 eV per atom above the lowest, with another gap and another ranking of the magnetic orders.", "The moments on protactinium are the spins alone, without the orbital moment, which opposes the spin and is usually as large or larger. The real moments on protactinium, and their order, may be quite different, or they may vanish.", "Protactinium has no stable isotope, so this crystal is radioactive.", "With spin–orbit coupling a gap in r²SCAN+rVV10 is usually too narrow, so it needn't be nearer the real one than the gap without.", "r²SCAN+rVV10 can choose the wrong magnetic order, or give one to a crystal that really has none."], "caution": "Some of these results are doubtful; see the notes after them.", "values": {"formation_energy_eV_per_atom": -2.347, "energy_above_hull_meV_per_atom": 71, "cohesive_energy_eV_per_atom": 4.02, "band_gap_eV": 1.12, "gap_is_direct": true, "least_direct_gap_eV": 1.12, "density_g_per_cm3": 3.56, "volume_Å3_per_atom": 37.19, "magnetic_order": "ferromagnetic", "kind_of_order_is_decided_in_this_method": false, "net_moment_μB_per_formula_unit": 1.0, "formation_energy_with_spin_orbit_eV_per_atom": -2.345, "band_gap_with_spin_orbit_eV": 0.91, "dimensions_of_bonding": 3, "is_polar": true, "nearest_neighbours_Å": {"Pa–Cl": 2.67, "Cs–Cl": 3.32}, "neighbours": {"Cs1 and Cs2": "7 Cl at 3.32 to 3.67 Å", "Pa": "7 Cl at 2.67 to 2.84 Å", "Cl1, Cl2, Cl3, Cl4 and Cl5": "1 Pa at 2.67 to 2.84 Å and 3 Cs at 3.32 to 3.67 Å"}, "lowest_mixture_of_other_formulas": [{"formula": "Cs2PaCl6", "space_group": "P-3m1", "share_of_atoms": 0.818, "formation_energy_eV_per_atom": -2.435, "structure_is_by_analogy": true}, {"formula": "CsCl", "space_group": "Pm-3m", "share_of_atoms": 0.182, "formation_energy_eV_per_atom": -2.341, "structure_is_from": "the Materials Project"}], "energy_above_that_mixture_meV_per_atom": 71}, "structure": {"cell": {"a": 11.528, "b": 10.3, "c": 8.771, "beta": 128.23}, "sites": [["Cs", "2a", 0, 0, 0], ["Cs", "4b", 0.0182, 0.2769, 0.5967], ["Pa", "2a", 0.5595, 0, 0.1457], ["Cl", "2a", 0.371, 0, 0.2282], ["Cl", "2a", 0.7139, 0, 1.0114], ["Cl", "2a", 0.841, 0, 0.5183], ["Cl", "4b", 0.1255, 0.2549, 0.3048], ["Cl", "4b", 0.3761, 0.1639, 0.8439]], "relaxed_in": "r²SCAN+rVV10", "before_relaxation": {"source": "a calculated one from the Alexandria database", "space_group": "Cm", "cell": {"a": 11.723, "b": 10.891, "c": 8.787, "beta": 128.05}, "sites": [["Cs", "2a", 0, 0, 0], ["Cs", "4b", 0.008, 0.2684, 0.571], ["Pa", "2a", 0.5516, 0, 0.1222], ["Cl", "2a", 0.3764, 0, 0.2237], ["Cl", "2a", 0.699, 0, 0.9798], ["Cl", "2a", 0.833, 0, 0.4953], ["Cl", "4b", 0.1194, 0.2651, 0.2766], ["Cl", "4b", 0.367, 0.1547, 0.8234]]}}, "notes_on_the_results": {"notes": ["DFT reaches this structure both by itself and after a learned potential has taken the relaxation's first steps. No distortion of lower symmetry was looked for, except any that an order of spins or orbitals brings, so the crystal may be unstable against one.", "The magnetic order is undecided, since the lowest states are too close to rank with confidence. The spins lie 7.7 Å or more apart and hardly couple, so they would be paramagnetic at all but the lowest temperatures.", "The band gap is direct, at the zone-boundary point k = (1, 0, −0.5). Both edges of the gap belong to the majority spin. r²SCAN puts the filled 5f levels of protactinium too high and the empty ones too low, so the real gap may be much wider than r²SCAN's, as it was by 1.5 to 2 eV in our tests of three dioxides. Here k is in the reciprocal axes of the conventional cell."]}, "run_times": {"relaxation_and_ground_state": ["The learned potential PET-MAD, first guess at the structure, which DFT may not use (11 atoms): 16 s on 4 vCPUs (AMD EPYC).", "r²SCAN+rVV10 single point, 8 runs (11 atoms): from 13 s (3×3×3 k-mesh, light settings) to 44 s (24 k-points, spin-polarised) on 4 vCPUs (Intel Xeon), summing to 4.1 min.", "r²SCAN+rVV10 single point, 4 runs (22 atoms, 16 k-points, spin-polarised, light settings): 9 to 20 s each on 16 vCPUs, summing to 58 s.", "r²SCAN+rVV10 relaxation, 5 runs (spin-polarised): from 17 s (11 atoms, 24 k-points, 7 steps) to 51 s (22 atoms, 64 k-points, 2 steps) on 16 vCPUs, summing to 2.3 min.", "r²SCAN+rVV10 single point with band energies, 3 runs (11 atoms, spin-polarised): from 27 s (16 k-points, bands at 17 k-points) to 69 s (128 k-points, bands at 68 k-points) on 16 vCPUs (Intel Xeon), summing to 2.3 min.", "r²SCAN+rVV10+SOC single point with band energies, 2 runs (11 atoms, 16 k-points): 29 s (bands at 17 k-points) and 41 s (with a search for the band edges over many further k-points) on 16 vCPUs (Intel Xeon).", "Together these used 2.1 vCPU-hours."]}}